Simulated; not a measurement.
{"formula": "Ga2Se3", "space_group": "Cc", "property": "point defect", "of": {"defect": "interstitial H"}, "method": {"name": "HSE06 supercell at one k-point, with the atoms held where r²SCAN left them after a search in PBEsol, and corrected for its size", "program": "VASP 6.6.1, with our DFT code for the band gap and the permittivities, and pydefect 0.10.1 for the correction", "known_error": "Hydrogen's levels were 0.09 eV from measured ones on average in eight semiconductors."}, "notes": ["Charges from +1 to −1 were calculated, in a supercell of 50 atoms whose images lie 10.9 Å apart. There, at one mean-value k-point, away from Γ, VASP relaxed twelve defect structures with PBEsol, and then, with r²SCAN, the best at each charge that the defect held. A relaxation stops, often at its first step in the second functional, once it is predicted to gain under 4 meV more in the first or 8 meV in the second, and that gain is counted. One that runs out of steps may have up to 50 meV left. The size correction (after Kumagai and Oba) uses a static permittivity of 9.5 to 12.0 by axis.", "Only its likeliest places were calculated, so a lower one may have been missed. Only the nearest neighbours are listed, so longer bonds may be left out.", "The remaining notes are on the crystal's structure and ground state.", "The gap in r²SCAN is typically 20 to 30% too narrow, by our tests."], "caution": "The crystal's structure or ground state is in some doubt; see the notes after the results.", "structure": {"cell": {"a": 6.727, "b": 11.829, "c": 6.696, "beta": 108.6}, "sites": [["Ga", "4a", 0, 0.085, 0], ["Ga", "4a", 0.032, 0.2514, 0.5036], ["Se", "4a", 0.1342, 0.4146, 0.3631], ["Se", "4a", 0.145, 0.2565, 0.8898], ["Se", "4a", 0.1617, 0.0782, 0.3849]], "relaxed_in": "r²SCAN", "starting_structure": "a measured one from the Crystallography Open Database"}, "values": {"host_band_gap_eV": 2.11, "stable_charges": [1, -1], "transition_levels": [{"charges": "+1/-1", "above_valence_band_eV": 1.62, "below_conduction_band_eV": 0.49}]}, "ground_state": {"method": "r²SCAN", "program": "our DFT code", "energy_above_hull_meV_per_atom": 0, "magnetic_order": "none"}, "notes_on_the_results": {"notes": ["VASP then ran HSE06 on four of the defect's structures and on the perfect cell, with the atoms held. Those are the states that were stable in r²SCAN or might become so, and the hybrid hasn't tested any other charge. The valence-band top is the perfect cell's highest level, moved by r²SCAN's step from its k-point to the true top, and the gap of 2.1 eV is HSE06's by our DFT code.", "As the Fermi level rises through the gap, the defect's charge goes from +1 to −1. (+1/−1) lies 1.62 eV above the valence-band top and 0.49 eV below the conduction-band bottom. It takes more than one electron at once (negative U), and there the charge 0 lies 0.47 eV higher by a hydrogen-like estimate.", "Counting from the valence-band top, the study from r²SCAN's energies, in the same gap, has (+1/−1) at 1.50 eV.", "At a charge of +1, it has 1 Se at 1.51 Å. At a charge of −1, it has 1 Ga at 1.59 Å, and one Ga atom has moved 0.9 Å towards it.", "The remaining notes are on the crystal's structure and ground state.", "Only estimates put some other structures of this formula higher, so one may still be lower. They rest partly on a stored DFT result in VASP's r²SCAN, shifted by a fit to the scale of our DFT code's r²SCAN, and partly on a structure that a learned potential relaxed, and DFT didn't."]}, "run_times": {"this_property": ["Our DFT code, r²SCAN single point (10 atoms, 36 k-points): 5 s on 4 vCPUs (AMD EPYC 9R05).", "Our DFT code, HSE06 single point with band energies (10 atoms, 36 k-points, bands at 1 k-point): 69 s on 16 vCPUs (AMD EPYC).", "Our DFT code, r²SCAN single point with band energies (10 atoms, 80 k-points, bands at 4 k-points): 47 s on 4 vCPUs (Intel Xeon).", "Our DFT code, r²SCAN DFPT Γ-point phonons, permittivity and Born charges with their ground state (10 atoms, 4×4×4 k-mesh, 6×6×6 k-mesh for the density and further k-points of its own for the field's response): 2.1 min on 16 vCPUs (AMD EPYC).", "pydefect, finite-size charge corrections, 18 runs: 1 to 4 s each on 4 vCPUs, summing to 42 s.", "Its runs, timed or not, include those on the perfect crystal, and the semilocal search for the defect's structures."]}}